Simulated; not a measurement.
{"formula": "Na3BiCl6", "space_group": "R-3", "property": "refractive index and optical absorption", "method": {"name": "r²SCAN+rVV10 by independent particles, moved to HSE06's gap, without excitons, local fields, phonons or spin–orbit coupling", "program": "dft", "known_error": "In our tests on 54 crystals with direct gaps over 1.2 eV, it missed the refractive index measured below the gap by 3% on average, while Abbe numbers were about a quarter too high, and absorption near the edge was often only half the measured."}, "notes": ["The onsets share the error of HSE06's gap. In our tests on 56 compounds of Tl, Pb or Bi, HSE06 without spin–orbit coupling missed the measured gap by 0.5 eV on average, and was usually too wide.", "Coordinates of k are in the reciprocal axes of the conventional cell.", "The remaining notes are on the crystal's structure and ground state.", "Without spin–orbit coupling, the gap in r²SCAN+rVV10 of a compound of Pb, Bi or Po can be far wider than the real one, as it is in PbTe and Bi₂Te₃.", "With spin–orbit coupling a gap in r²SCAN+rVV10 is usually too narrow, so it needn't be nearer the real one than the gap without."], "caution": "Some of these results are doubtful; see the notes after them.", "values": {"refractive_index_at_long_wavelengths": 1.79, "electronic_permittivity": 3.21, "refractive_index_at_589_nm": 1.84, "refractive_index_at_589_nm_by_polarisation": {"across c": 1.82, "along c": 1.87}, "birefringence_at_long_wavelengths": 0.042, "birefringence_at_589_nm": 0.046, "abbe_number": 23, "onset_of_direct_absorption_at_1_per_μm_eV": 5.17, "onset_above_band_gap_eV": 0.23, "onset_of_direct_absorption_at_10_per_μm_eV": 5.17, "direct_absorption_at_589_nm_per_μm": 0, "efficiency_of_an_ideal_solar_cell_0.5_μm_thick_by_direct_absorption_percent": 0.0}, "structure": {"cell": {"a": 6.973, "c": 19.051}, "sites": [["Na", "3a", 0, 0, 0], ["Na", "6c", 0, 0, 0.3076], ["Bi", "3b", 0, 0, 0.5], ["Cl", "18f", 0.0197, 0.3164, 0.5876]], "relaxed_in": "r²SCAN+rVV10", "starting_structure": "a calculated one, made by putting other elements into a structure from the Materials Project or the Crystallography Open Database and relaxing it with the learned potential PET-OMat"}, "ground_state": {"method": "r²SCAN+rVV10", "program": "dft", "energy_above_hull_meV_per_atom": 20, "magnetic_order": "none"}, "notes_on_the_results": {"notes": ["Every transition is moved up by 0.56 eV, which makes the least direct gap 5.17 eV, as in HSE06. The band gap in HSE06 is 4.94 eV, and without phonons nothing is absorbed between the two.", "The transition across r²SCAN+rVV10's least direct gap, at the zone-boundary point k = (0.5, 0, 0.5), is allowed: its Kane energy 2|p|²/m is 1.50 eV, as a mean over polarisations (2.0 across c and 0.44 along c).", "Up to 12 eV, the mean ε₂, smoothed by 0.1 eV, has peaks of 5.3 at 5.4 eV, 6.4 at 6.5 eV and 4.0 at 11.3 eV.", "Spin–orbit coupling, which is left out, narrows the least direct gap by 1.15 eV, and may move the onsets by as much.", "The remaining notes are on the crystal's structure and ground state.", "Another structure of this formula, one built by analogy with a form of Na₃GdI₆, in space group C2, lies 11 meV per atom below the crystal."]}, "run_times": {"this_property": ["HSE06 single point with band energies (10 atoms, 25 k-points, bands at 3 k-points): 11 s on 16 vCPUs (Intel Xeon).", "r²SCAN+rVV10 single point with independent-particle optics (10 atoms, 4×4×4 k-mesh, 91 bands, k·p interpolation between the k-points): 49 s on 4 vCPUs (Intel Xeon).", "r²SCAN+rVV10 single point with independent-particle optics (10 atoms, 4×4×4 k-mesh, 1 k-point for the optics, 28 empty bands): 44 s on 4 vCPUs (Intel Xeon).", "Together these used 9.1 vCPU-minutes."]}}